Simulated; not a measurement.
{"property": "binding of a point defect to a dislocation", "host": "InP", "host_structure": "zinc-blende", "dislocation": "30° Shockley partial", "burgers_vector": "1/6⟨112⟩, 2.41 Å long", "line": "⟨110⟩", "glide_plane": "{111}", "core": "P core", "form": "glide set, with its core atoms paired along the line", "defect": "Cd in place of In", "series": ["Substitutes for In, and its vacancy, at the 30° Shockley partial (P core) in InP, by defect", "Cd in place of In at the dislocations of InP, by dislocation"], "definition": "The defect's energy in the perfect crystal less that at its best place found at the core, each over the same cell without it, so that a positive value means attraction. The defect is defined by the atoms added and removed, and may take any shape. The main value has the Fermi level at the middle of each method's own gap, and on each side the charge that HSE06 makes stable there, among those found. The cores' own bands keep their filling.", "cell": "A periodic cell of 576 atoms, 16.7 Å long along the line, has two straight dislocations of opposite sign, joined by a ribbon of intrinsic stacking fault. Each lies 20 Å from the nearest other, and the cell was strained to cancel its mean stress, except along the line. The two cores are chemically unlike, and can carry opposite charges, which shifts each one's electrostatic potential. One dislocation takes the defect.", "method": "Plane-wave PAW DFT in our DFT code, at 0 K, with no vibrations or spin–orbit coupling. Every run has a cutoff of 330 eV (the middle of its fade, and below the program's default for many elements) and Gaussian smearing of 0.01 eV. r²SCAN relaxed the structures, at its own lattice. The values in HSE06 and a dielectric-dependent r²SCAN hybrid (10.3% exact exchange, which is 1/ε∞ in r²SCAN) are single points on those. Each supercell's energy follows our DFT code's search for lower electronic states, magnetic ones included. The reference is a perfect supercell of 576 atoms with the same length along the line. Forces are under 0.02 eV/Å, at the k-point (¼, ¼, ¼). Charged cells have Kumagai and Oba's correction, with r²SCAN's static permittivity (a mean of 12.7), and the two cells are aligned by the potential at the atoms farthest from the cores. A charge counts only where our own test finds its carriers bound to the defect, and not spread through the cell or along a core. A carrier that only a hybrid's own relaxation would trap is missed.", "search": "At the core the learned potential PET-MAD made 67 relaxations, from unlike sites and from random leaps. At each charge of the main search another learned potential relaxed 47 starts. DFT relaxed 12 structures: the lowest of those and some sites picked for their strain or bonding, and at other charges its own lowest and some with a bond opened. The perfect crystal was searched likewise, with 4 in DFT.", "known_errors": "This kind of calculation missed its small check against measurements. In Si, r²SCAN binds neutral O 44% and neutral B 90% more strongly than measured, and neutral Au 53% more weakly, though measurements average over sites. A weaker check of sites, mostly against images of nitride alloys, passed with 9 of 10: in eight cases in GaN, AlN and diamond (four from one experiment) r²SCAN puts the solute on the observed side of the core, as its size alone would, and in GaN it picks the dislocation that gathers more Al, but not the one that gathers more Mg. Binding energies in other hosts, and the charge levels, are unchecked. In 15 repeats, a cell with 1.8 times the atoms changed r²SCAN's binding by 0.025 eV (3%) on average, and by up to 0.08 eV (20%) for a charged dopant in GaAs. In 5, a longer line changed it by 0.016 eV (1%) on average. In 29 random cases, two searches from different seeds, one twice as wide and neither with exchanges of atoms, gave main values within 0.05 eV in 25. For a vacancy and an interstitial in SiC they differed by 0.6 and 0.7 eV (19 and 66%). In 6 cases the energy at some charge differed by over 0.1 eV, so the other charges and the levels are less sure. On 67 bindings in 14 semiconductors, r²SCAN in VASP differed by 0.024 eV (2%) on average, and at most by 0.18 eV (43%), for Cu in InP. That leaves out five in which VASP ended in another spin state, and those in which it gave no value. In 58 tests of r²SCAN, PBEsol and RPBE on small cells, these settings gave forces within 0.5% of those at 600 eV with the default cores.", "doubts": ["A charged defect's binding here includes the electrostatic potential of a charged line, which depends on the distance to the other core, and in a real crystal on its screening."], "charge": {"at_the_core": -1, "in_the_perfect_crystal": -1}, "binding_energy_eV": {"r²SCAN": 0.38, "HSE06": 0.41, "dielectric-dependent r²SCAN hybrid": 0.41}, "agreement": "All find attraction. They span 0.03 eV, or 7% of their mean size.", "by_charge": {"+1": {"r²SCAN at the core": "changes the other dislocation's bonds, probably by passing carriers to it", "r²SCAN in the perfect crystal": "leaves holes in a band"}, "0": {"r²SCAN at the core": "leaves holes in a band", "r²SCAN in the perfect crystal": "leaves holes in a band"}, "−1": {"r²SCAN at the core": "4 P at 2.56–2.69 Å, 0.0 μB", "r²SCAN in the perfect crystal": "4 P at 2.56 Å, 0.0 μB", "binding_eV": {"r²SCAN": 0.38, "HSE06": 0.41}}}, "charge_levels": {"about": "Transitions between the charges that count, in eV above the perfect crystal's valence edge, so with no shallow, hydrogen-like ones. HSE06 has only the charges that r²SCAN makes stable in or near its gap, at the core or in the crystal. The core's are given only within the window in which the clean core stays neutral, as judged by the clean array's bands and by opening a bond to trap two carriers.", "r²SCAN": {"crystal's_gap": 1.03, "in_the_perfect_crystal": "none found", "window": [0.49, 0.99], "at_the_core": "none found", "binding_eV_with_the_Fermi_level_at_the_window's_ends": [0.38, 0.38]}, "HSE06": {"crystal's_gap": 1.36, "in_the_perfect_crystal": "none found", "window": [0.55, 1.29], "at_the_core": "none found", "binding_eV_with_the_Fermi_level_at_the_window's_ends": [0.41, 0.41]}}, "by_place": {"about": "r²SCAN's binding at each unlike place that it relaxed, with the charge −1 there and in the perfect crystal.", "columns": ["x from the core's middle (Å)", "y", "the clean site's volume (% over the crystal's)", "nearest atoms", "binding (eV)"], "rows": [[1.9, 0.5, 9.8, "4 P at 2.56–2.69 Å", 0.38], [-2.4, 0.5, 9.2, "4 P at 2.57–2.68 Å", 0.37], [2.1, 0.5, 0.2, "4 P at 2.55–2.58 Å", 0.19], [-9.3, 10.8, 0.1, "4 P at 2.56 Å", 0.0, "between the dislocations"], [1.0, -6.5, -2.6, "4 P at 2.53–2.54 Å", 0.0]]}, "structures_in_r²SCAN": {"about": "Of the main states. Atoms are given in Å from the guest, with z along the line, and at the core y normal to {111}. The crystal's nearest neighbours are 2.56 Å apart. A Löwdin charge depends on its basis, and suits only a comparison of the two places.", "clean_core": {"period_ang": 8.35, "in_8.35_ang_of_line": {"rings_of_3_4_5_or_7_atoms": {"5": 3}, "atoms_without_their_four_usual_neighbours": {"P bonded to 3 In and 1 P": 2}}, "shortest_and_longest_bonds_ang": {"In–P": [2.51, 2.68], "P–P": [2.24, 2.24]}, "least_and_greatest_bond_angle_deg": [89, 127]}, "at_the_core": {"ang_from_the_core's_middle": 2.0, "side": "level with its middle", "clean_site's_Voronoi_volume_percent_over_the_crystal's": 9.8, "clean_site's_neighbours": {"P": 4}, "electron's_potential_energy_at_the_clean_site_over_the_far_atoms'_eV": -0.35, "nearest_atoms": "4 P at 2.56–2.69 Å", "ang_off_its_site": 0.03, "host_atoms_that_moved_over_0.3_bonds": 0, "Lowdin_charge_e": 1.27, "moment_added_to_the_cell_muB": 0.0, "charge_correction_eV": 0.06, "atoms": ["Cd 0.00 0.00 0.00", "P 1.41 -0.91 1.93", "P -0.26 2.48 -0.66", "P 1.15 -0.82 -2.19", "P -2.15 -1.01 1.25", "In -1.51 3.32 1.35", "In 0.16 -0.02 3.93", "In 2.14 3.38 -0.53", "In -2.16 -3.46 0.41", "In 3.73 0.01 1.85", "In 1.39 -3.35 -2.08", "P -2.13 -1.05 3.49", "In 3.55 0.01 -2.33", "In 1.47 -3.43 2.12", "P -0.20 2.50 3.51", "In 0.19 -0.01 -4.40", "In -4.39 0.01 0.72", "P 3.45 2.55 1.58", "In -1.47 3.34 -2.79"]}, "in_the_perfect_crystal": {"nearest_atoms": "4 P at 2.56 Å", "ang_off_its_site": 0.0, "host_atoms_that_moved_over_0.3_bonds": 0, "Lowdin_charge_e": 1.3, "moment_added_to_the_cell_muB": 0.0, "charge_correction_eV": 0.06, "atoms": ["Cd 0.00 0.00 0.00", "P 1.21 -0.85 -2.09", "P 1.21 -0.85 2.09", "P -2.41 -0.85 0.00", "P 0.00 2.56 0.00", "In 0.02 -0.01 4.16", "In 0.02 -0.01 -4.16", "In -2.42 -3.38 0.00", "In -3.61 -0.01 2.06", "In -3.61 -0.01 -2.06", "In 1.21 -3.38 -2.10", "In -1.19 3.41 2.06", "In 1.21 -3.38 2.10", "In -1.19 3.41 -2.06", "In 2.38 3.41 0.00", "In 3.59 -0.02 -2.10", "In 3.59 -0.02 2.10"]}}, "run_times": ["r²SCAN relaxation of the host alone in the dipole's cell, with a search for lower electronic states, in our DFT code (576 atoms): 53 s on one H100.", "a search of a defect's sites and shapes, with the learned potential PET-MAD, 2 runs (576 atoms): 158 to 166 s each on 16 vCPUs (AMD EPYC).", "r²SCAN relaxation of the defect in the dipole's cell, with a search for lower electronic states, in our DFT code, 12 runs (576 atoms): 50 to 389 s each on one H100.", "relaxations with a learned potential, and not DFT, 6 runs (576 atoms): 3 to 9 s each on one shared H100.", "HSE06 single point of the defect in the dipole's cell, with a search for lower electronic states, in our DFT code (576 atoms): 130 s on one H100.", "HSE06 single point of the host alone in the dipole's cell, with a search for lower electronic states, in our DFT code (576 atoms): 116 s on one H100.", "r²SCAN relaxation of carriers that the clean core traps, in the dipole's cell, with a search for lower electronic states, in our DFT code, 2 runs (576 atoms): 64 to 370 s each on one H200.", "HSE06 single point of carriers that the clean core traps, in the dipole's cell, with a search for lower electronic states, in our DFT code (576 atoms): 123 s on one H100.", "dielectric-dependent r²SCAN hybrid single point of the defect in the dipole's cell, with a search for lower electronic states, in our DFT code (576 atoms): 162 s on one H100.", "dielectric-dependent r²SCAN hybrid single point of the host alone in the dipole's cell, with a search for lower electronic states, in our DFT code (576 atoms): 146 s on one H200.", "r²SCAN relaxation of the host alone in the perfect supercell, with a search for lower electronic states, in our DFT code (576 atoms): 46 s on one H100.", "r²SCAN relaxation of the defect in the perfect supercell, with a search for lower electronic states, in our DFT code, 4 runs (576 atoms): 50 to 115 s each on one H100.", "HSE06 single point of the defect in the perfect supercell, with a search for lower electronic states, in our DFT code (576 atoms): 125 s on one H100.", "HSE06 single point of the host alone in the perfect supercell, with a search for lower electronic states, in our DFT code (576 atoms): 111 s on one H200.", "dielectric-dependent r²SCAN hybrid single point of the defect in the perfect supercell, with a search for lower electronic states, in our DFT code (576 atoms): 166 s on one H100.", "dielectric-dependent r²SCAN hybrid single point of the host alone in the perfect supercell, with a search for lower electronic states, in our DFT code (576 atoms): 148 s on one H200."]}